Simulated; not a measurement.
{"formula": "GdPd2Si", "space_group": "Pnma", "property": "surface energy and work function", "of": {"face": "(1 0 0)", "termination": "Gd, with Si at 0.68 Å beneath it as cut"}, "method": {"name": "r²SCAN on a slab", "program": "dft", "known_error": "In our r²SCAN tests on four faces of Fe and Ni, work functions were 0.25 to 1.0 eV too low, and Fe's mean surface energy matched measurement; other magnets' are untested."}, "notes": ["The slab was started in the crystal's magnetic order, and no other was tried at the face.", "The surface stress is rough: in our test on one face of a metal, it went from 0.8 to 1.9 N/m with the mesh and the thickness.", "The moments are sizes, for each element's outermost atoms, however deep those lie. Each is within a sphere whose radius is about 0.4 of its atom's shortest bond, so a change in that bond at the face changes the value by that alone.", "The cut breaks 20.9 Gd–Pd (2.97 to 3.26 Å), 10.4 Gd–Si (2.99 to 3.02 Å), 10.4 Pd–Si (2.62 Å) and 5.2 Pd–Pd (2.89 Å) bonds per nm², for the two new faces together.", "The slab is bare and stoichiometric. A learned potential (PET-OMat, with Tb for Gd) chose its cut and starting positions, from which r²SCAN relaxed it. A reconstruction may have been missed, and no other thickness was tried.", "The remaining notes are on the crystal's structure and ground state.", "r²SCAN can choose the wrong magnetic order in a metal."], "caution": "The crystal's structure or ground state is in some doubt; see the notes after the results.", "values": {"surface_energy_J_per_m2": 1.51, "work_function_eV": 2.85, "tensile_surface_stress_averaged_over_directions_N_per_m": 1.6, "outer_atoms_move_out_from_slab_middle_A": {"Gd": -0.22}, "moment_within_spheres_of_topmost_atoms_μB": {"Gd": 7.08}, "their_moment_within_spheres_in_the_crystal_μB": {"Gd": 7.08}}, "structure": {"cell": {"a": 7.427, "b": 6.907, "c": 5.554}, "sites": [["Gd", "4c", 0.0312, 0.25, 0.1439], ["Pd", "8d", 0.1752, 0.0519, 0.5939], ["Si", "4c", 0.3766, 0.25, 0.8539]], "relaxed_in": "r²SCAN", "starting_structure": "a calculated one from the Open Quantum Materials Database", "slab": {"atoms": 32, "thickness_A": 14.9, "surface_cell": {"a": 5.55, "b": 6.91, "gamma": 90.0}}}, "ground_state": {"method": "r²SCAN", "program": "dft", "energy_above_hull_meV_per_atom": 0, "magnetic_order": "ferromagnetic", "kind_of_order_is_decided_in_this_method": false}, "notes_on_the_results": {"notes": ["The remaining notes are on the crystal's structure and ground state.", "The magnetic order is undecided, since the lowest states are too close to rank with confidence."]}, "run_times": {"this_property": ["The learned potential PET-OMat, first guess at the structure, which DFT may not use (16 atoms): 7 s on 4 vCPUs (Intel Xeon).", "The learned potential PET-OMat, screening and relaxations of candidate slabs, 3 runs (at most 96 atoms): from 61 s (1 face) to 3.2 min (13 faces) on 16 vCPUs (AMD EPYC), summing to 5.3 min.", "r²SCAN relaxation in a fixed cell, 3 runs (spin-polarised, cell with vacuum): from 54 s (32 atoms, 42 k-points, 4 steps) to 3.1 min (48 atoms, 24 k-points, 5 steps) on 16 vCPUs, summing to 5.7 min.", "r²SCAN single point, 6 runs (spin-polarised): from 57 s (32 atoms, 80 k-points, cell with vacuum) to 12 min (48 atoms, 48 k-points, cell with vacuum) on 16 vCPUs, summing to 23 min.", "Together these used 9.1 vCPU-hours.", "These runs were for 3 cuts of its faces together."]}}